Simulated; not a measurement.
{"formula": "BPO4", "space_group": "I-4", "property": "relaxed structure and ground state", "method": {"name": "LDA", "program": "dft", "in_general": "The crystal is relaxed with density functional theory in a plane-wave PAW code, using LDA, the local density approximation, with spin. DFT starts from a learned potential's guess (PET-MAD or PET-OMat) where that lies near the starting structure, and from the starting structure too where the guess goes far. A few collinear magnetic orders are tried wherever a moment survives, and the relaxation keeps the starting symmetry unless such an order lowers it. All this is at 0 K, for perfectly ordered crystals, without zero-point energy, spin–orbit coupling, a Hubbard U or long-range dispersion forces.", "caveats": ["Its PAW files were made for PBE, and in tests two programs' LDA formation energies typically differed by 0.01 eV per atom, and by 0.02 in oxides."]}, "values": {"volume_Å3_per_atom": 10.26, "density_g_per_cm3": 2.85, "formation_energy_eV_per_atom": -2.651, "band_gap_eV": 7.45, "least_direct_gap_eV": 7.71, "magnetic_order": "none"}, "structure": {"cell": {"a": 4.312, "c": 6.623}, "sites": [["B", "2a", 0, 0, 0], ["P", "2c", 0, 0.5, 0.25], ["O", "8g", 0.1419, 0.2403, 0.1229]], "relaxed_in": "LDA", "starting_structure": "a measured one from the Crystallography Open Database", "before_relaxation": {"space_group": "I-4", "cell": {"a": 4.332, "c": 6.64}, "sites": [["B", "2a", 0, 0, 0], ["P", "2c", 0, 0.5, 0.25], ["O", "8g", 0.138, 0.24, 0.119]]}}, "measured": ["Measured at an unlisted temperature: a = 4.332 Å and c = 6.640 Å (Zeitschrift für Physikalische Chemie, Abteilung B: Chemie der Elementarprozesse, Aufbau der Materie 24, 215, 1934; COD 1010299). Cells that old were often given in kX units, and so may be 0.2% too short. The relaxed volume is 1.2% smaller. In the measured cell, the relaxed fractional coordinates put every atom within 0.04 Å of its measured place."], "notes_on_the_results": {"notes": ["Relaxed BPO₄: space group I-4, 6 atoms in the primitive cell, 10.26 Å³ per atom, 2.85 g/cm³", "Neighbours: B has 4 O at 1.45 Å. P has 4 O at 1.53 Å. O has 1 B at 1.45 Å and 1 P at 1.53 Å (B–O–P 131°).", "Formation energy: −2.651 eV per atom, from α-rhombohedral B (space group R-3m), black P (space group Cmce; measured enthalpies usually start from red P or else from white P, which lies higher) and O₂ molecules.", "Magnetism: no moments survive from a start with parallel spins.", "Band gap (LDA): 7.45 eV, indirect, from the zone-boundary point k = (0, 0, 1) to Γ. The least direct gap is 7.71 eV, at Γ. Here k is in the reciprocal axes of the conventional cell."]}, "run_times": {"this_calculation": ["LDA single point, 2 runs (6 atoms): 2 s (576 k-points) and 5 s (144 k-points, spin-polarised) on 4 vCPUs (AMD EPYC).", "LDA relaxation (6 atoms, 144 k-points, 9 steps): 7 s on 4 vCPUs (AMD EPYC).", "LDA single point with band energies, 3 runs (6 atoms, 144 k-points): from 2 s (bands at 28 k-points) to 4 s (bands at 126 k-points) on 4 vCPUs (AMD EPYC), summing to 8 s.", "Together these used 88 vCPU-seconds."]}}